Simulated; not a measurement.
{"formula": "BaZnSnF6", "space_group": "P3", "property": "electronic permittivity and Born charges", "method": {"name": "HSE06 perturbation theory, with the ions held, on the structure from r²SCAN", "program": "dft", "known_error": "In our tests of HSE06 on 19 crystals without moments, the electronic permittivity was typically 2% from the measured one, and at worst 35% too low."}, "notes": ["The indices and the reflectance, at normal incidence, hold well below the gap and above the vibrations, and the polarisability is by Clausius and Mossotti's relation. A single permittivity is a mean over directions, and the single index and the reflectance follow from the mean electronic permittivity. The principal indices are listed lowest first, and the birefringence is their spread.", "Tensors have x along a and y in the plane of a and b, and a Born tensor is that of the atom at its site's listed position, with a row for each direction of the field. An element's sites are numbered in the structure's order.", "The structure's stability wasn't tested in HSE06.", "The values leave out spin–orbit coupling.", "The remaining notes are on the crystal's structure and ground state.", "The gap of a halide in r²SCAN is typically 25 to 35% too narrow, by our tests."], "structure": {"cell": {"a": 5.852, "c": 4.541}, "sites": [["Ba", "1a", 0, 0, 0], ["Zn", "1b", "1/3", "2/3", 0.3567], ["Sn", "1c", "2/3", "1/3", 0.4383], ["F", "3d", 0.1032, 0.7852, 0.5371], ["F", "3d", 0.4678, 0.0173, 0.1078]], "relaxed_in": "r²SCAN", "starting_structure": "a calculated one from the Alexandria database"}, "values": {"electronic_permittivity": 2.7, "refractive_index": 1.64, "principal_refractive_indices": [1.6, 1.665, 1.665], "birefringence": 0.066, "reflectance_below_the_gap": 0.059, "electronic_polarisability_Å3_per_formula_unit": 11.6, "electronic_permittivity_tensor": [[2.77, 0, 0], [0, 2.77, 0], [0, 0, 2.56]], "born_charges_e": [{"site": "Ba", "mean": 2.74, "tensor": [[2.63, -0.01, 0], [0.01, 2.63, 0], [0, 0, 2.95]]}, {"site": "Zn", "mean": 2.3, "tensor": [[2.62, -0.04, 0], [0.04, 2.62, 0], [0, 0, 1.64]]}, {"site": "Sn", "mean": 2.98, "tensor": [[3.11, 0.02, 0], [-0.02, 3.11, 0], [0, 0, 2.72]]}, {"site": "F1", "mean": -1.34, "tensor": [[-1.35, -0.18, 0.2], [-0.25, -1.56, -0.16], [0.16, -0.19, -1.12]]}, {"site": "F2", "mean": -1.33, "tensor": [[-1.07, -0.12, -0.19], [-0.07, -1.61, -0.36], [-0.17, -0.26, -1.31]]}]}, "ground_state": {"method": "r²SCAN", "program": "dft", "energy_above_hull_meV_per_atom": 49, "magnetic_order": "none"}, "run_times": {"this_property": ["HSE06 single point (9 atoms, 24 k-points): 6 s on 16 vCPUs (AMD EPYC).", "HSE06 DFPT permittivity and Born charges with their ground state (9 atoms, 24 k-points, further k-points of its own for the field's response): 24 s on 16 vCPUs (Intel Xeon).", "Together these used 8.0 vCPU-minutes."]}}